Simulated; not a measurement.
{"formula": "CrPd6Te", "space_group": "P4/mmm", "property": "plasma frequency and Fermi velocity", "method": {"name": "r²SCAN", "program": "The DFT code and BoltzTraP2 26.3.1", "known_error": "In our tests on 28 metals, its plasma frequencies missed the measured ones by 13% in the median and were mostly too high, most of all in the magnets Fe and FeSn, at 1.7 and 2.6 times the measured."}, "notes": ["BoltzTraP2 interpolated the bands from 525 irreducible k-points. The sums over the Fermi surface are at 300 K, without spin–orbit coupling. The plasma frequency is Drude's, unscreened. All electrons are taken to have one mean free path λ, which isn't calculated. Correlations that make electrons heavier are left out.", "These are the figures of the magnetic order that is given, and can change much with that order.", "The remaining notes are on the crystal's structure and ground state.", "r²SCAN can give a metal moments that are too large, or that the real one lacks, and can choose the wrong order."], "structure": {"cell": {"a": 3.977, "c": 7.948}, "sites": [["Cr", "1a", 0, 0, 0], ["Pd", "1c", 0.5, 0.5, 0], ["Pd", "1d", 0.5, 0.5, 0.5], ["Pd", "4i", 0, 0.5, 0.2397], ["Te", "1b", 0, 0, 0.5]], "relaxed_in": "r²SCAN", "starting_structure": "a calculated one from the Alexandria database"}, "values": {"plasma_frequency_eV": 2.6, "rms_fermi_velocity_1e5_m_per_s": 2.01, "resistivity_times_mean_free_path_1e-16_ohm_m2": 17.2, "lowest_plasma_frequency_eV": 2.51, "highest_plasma_frequency_eV": 2.64, "resistivity_times_mean_free_path_along_best_axis_1e-16_ohm_m2": 16.7, "resistivity_times_mean_free_path_along_worst_axis_1e-16_ohm_m2": 18.5}, "ground_state": {"method": "r²SCAN", "program": "dft", "energy_above_hull_meV_per_atom": 52, "magnetic_order": "antiferromagnetic"}, "notes_on_the_results": {"notes": ["The plasma frequency is 2.64 eV in the ab plane and 2.51 along c, with a root mean square of 2.60. On their own k-mesh, these sums have 1.00 states per eV and atom at the Fermi level.", "The resistivity times λ is 16.7 × 10⁻¹⁶ Ω m² in the ab plane and 18.5 along c, with a harmonic mean of 17.2."]}, "run_times": {"this_property": ["r²SCAN single point with band energies, 11 runs (16 atoms, 392 k-points, spin-polarised): from 28 s (bands at 38 k-points) to 75 s (bands at 262 k-points) on 16 vCPUs (AMD EPYC), summing to 11 min.", "BoltzTraP2, band interpolation and Boltzmann transport, 4 runs (16 atoms, 26 bands): from 5 s (38 irreducible k-points) to 9 s (525 irreducible k-points) on 4 vCPUs (AMD EPYC), summing to 25 s.", "Together these used 2.8 vCPU-hours."]}}